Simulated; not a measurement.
{"formula": "BiGaO3", "space_group": "Cm", "property": "relaxed structure and formation energy", "method": {"name": "r²SCAN", "program": "dft", "known_error": "On oxides and halides in our tests, it missed measured formation enthalpies by 0.07 eV per atom and volumes by 1% on average. Its competing phases and elements may have used one too. Put on one zero, their energies agreed within 0.13 meV per atom in nine of ten, but about one magnetic run in fifty ended in another state."}, "notes": ["The values with spin–orbit coupling rest on a further run, with no atom moved. All the others leave it out. In our tests on four compounds of Pb, formation energies lay 0.12 eV per atom below measured enthalpies on average without the coupling, and 0.03 below with it.", "The hull is built from a list of measured and predicted phases of these elements, in the same method. Most of those were relaxed by a learned potential and then loosely by DFT, which in a few left the potential's cell as it was.", "Without spin–orbit coupling, which lowers free atoms of Tl, Pb, Bi and Po, the cohesive energy is too high.", "A label such as O1 counts that element's sites, in the structure's order.", "The formation energy is relative to rhombohedral Bi, α-Ga and O₂ molecules.", "With spin–orbit coupling a gap in r²SCAN is usually too narrow, so it needn't be nearer the real one than the gap without."], "caution": "Some of these results are doubtful; see the notes after them.", "values": {"formation_energy_eV_per_atom": -1.673, "energy_above_hull_meV_per_atom": 28, "cohesive_energy_eV_per_atom": 4.4, "band_gap_eV": 2.67, "gap_is_direct": false, "least_direct_gap_eV": 3.45, "density_g_per_cm3": 8.33, "volume_Å3_per_atom": 13.03, "magnetic_order": "none", "formation_energy_with_spin_orbit_eV_per_atom": -1.579, "band_gap_with_spin_orbit_eV": 2.38, "least_direct_gap_with_spin_orbit_eV": 3.11, "dimensions_of_bonding": 3, "is_polar": true, "nearest_neighbours_Å": {"Ga–O": 1.82, "Bi–O": 2.22}, "neighbours": {"Bi": "7 O (5 at 2.22 to 2.46 and 2 at 2.78 Å) [1 more O at 3.18 Å]", "Ga": "5 O (1 at 1.82, 2 at 1.94 and 2 at 1.99 Å) [GaO₅ square pyramid]", "O1": "1 Ga at 1.82 Å and 3 Bi (1 at 2.35 and 2 at 2.78 Å)", "O2": "2 Ga at 1.94 and 1.99 Å (141° apart) and 2 Bi at 2.22 and 2.46 Å"}, "shortest_distances_of_other_pairs_Å": {"Bi–Ga": 3.23, "Bi–Bi": 3.71, "Ga–Ga": 3.71}, "lowest_mixture_of_other_formulas": [{"formula": "Bi2Ga4O9", "space_group": "Pbam", "share_of_atoms": 0.75, "formation_energy_eV_per_atom": -1.841, "structure_is_from": "the Materials Project"}, {"formula": "Bi2O3", "space_group": "P2_1/c", "share_of_atoms": 0.25, "formation_energy_eV_per_atom": -1.284, "structure_is_from": "the Materials Project"}], "energy_above_that_mixture_meV_per_atom": 28}, "structure": {"cell": {"a": 5.256, "b": 5.232, "c": 4.744, "beta": 92.81}, "sites": [["Bi", "2a", 0, 0, 0], ["Ga", "2a", 0.4519, 0, 0.5629], ["O", "2a", 0.4249, 0, 0.178], ["O", "4b", 0.1993, 0.247, 0.6998]], "relaxed_in": "r²SCAN", "before_relaxation": {"source": "a calculated one from the Open Quantum Materials Database", "space_group": "Cm", "cell": {"a": 5.584, "b": 5.49, "c": 4.095, "beta": 91.88}, "sites": [["Bi", "2a", 0, 0, 0], ["Ga", "2a", 0.4372, 0, 0.5647], ["O", "2a", 0.3974, 0, 0.1015], ["O", "4b", 0.1626, 0.2395, 0.6313]]}}, "notes_on_the_results": {"notes": ["DFT reaches this structure both by itself and after a learned potential has taken the relaxation's first steps. No distortion of lower symmetry was looked for, except any that an order of spins or orbitals brings, so the crystal may be unstable against one.", "In a separate calculation of its elastic constants at 0 K, a strain lowered the structure's energy, so it came out mechanically unstable. These values are for it undistorted.", "The crystal's relaxation moved far from the starting structure.", "Another structure of this formula, a measured one (COD 4002370) in space group Pcca, lies 13 meV per atom below the crystal. That structure has a formation energy of −1.686 eV per atom and 13.9 Å³ per atom, and is listed with 20 atoms in its primitive cell. On its own mesh of k-points, that structure's gap is 2.4 eV in r²SCAN.", "No moments survive from a start with parallel spins.", "The band gap is indirect, from the zone-boundary point k = (0.5, 0.5, 0) to the zone-boundary point k = (0, 0, 0.5). The least direct gap lies at the zone-boundary point k = (0.5, 0.5, 0). Here k is in the reciprocal axes of the conventional cell.", "Without spin–orbit coupling, a wide gap in r²SCAN of an oxide of Bi is typically within about 10% of the measured edge of absorption."]}, "run_times": {"relaxation_and_ground_state": ["The learned potential PET-MAD, first guess at the structure, which DFT may not use (5 atoms): 14 s on 4 vCPUs (AMD EPYC).", "r²SCAN single point, 4 runs (5 atoms): from 5 s (96 k-points) to 11 s (605 k-points) on 4 vCPUs (AMD EPYC), summing to 33 s.", "r²SCAN relaxation, 3 runs (5 atoms): from 6 s (96 k-points, 2 steps) to 12 s (96 k-points, 8 steps) on 4 vCPUs (AMD EPYC), summing to 30 s.", "r²SCAN single point with band energies, 2 runs (5 atoms, 144 k-points): 6 s (bands at 12 k-points) and 12 s (bands at 224 k-points) on 4 vCPUs (AMD EPYC).", "r²SCAN+SOC single point with band energies (5 atoms, 96 k-points, bands at 11 k-points): 11 s on 4 vCPUs (AMD EPYC).", "r²SCAN+SOC single point with band energies (5 atoms, 96 k-points, with a search for the band edges over many further k-points): 6 s on 16 vCPUs (AMD EPYC).", "Together these used 8.7 vCPU-minutes."]}}